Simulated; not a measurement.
{"formula": "SiH3Te", "space_group": "P-1", "property": "relaxed structure and formation energy", "method": {"name": "r²SCAN+rVV10", "program": "dft", "known_error": "On molecular and organic crystals with hydrogen in our tests, none with a Hubbard U, it put 14 formation energies 0.1 eV per atom below their measured enthalpies, and made volumes 5% too small, on average. Its competing phases and elements may have used any of our builds. Put on one zero, their energies agreed within 0.13 meV per atom in nine of ten, but about one magnetic run in fifty ended in another state."}, "notes": ["DFT took every step of the relaxation. No distortion of lower symmetry was looked for, except any that an order of spins or orbitals brings, so the crystal may be unstable against one.", "The values with spin–orbit coupling rest on a further run, with no atom moved. All the others leave it out.", "The hull is built from a list of measured and predicted phases of these elements, in the same method. Most of those were relaxed by a learned potential and then loosely by DFT, which in a few left the potential's cell as it was.", "The formation energy leaves out zero-point energy, which matters with so much hydrogen.", "A label such as H1 counts that element's sites, in the structure's order.", "Our list of phases has no other structure of this formula, so none was compared."], "caution": "Some of these results are doubtful; see the notes after them.", "structure": {"cell": {"a": 4.547, "b": 5.762, "c": 7.038, "alpha": 88.21, "beta": 86.15, "gamma": 88.5}, "sites": [["Si", "2i", 0.1855, 0.2421, 0.3044], ["H", "2i", 0.1406, 0.7418, 0.6918], ["H", "2i", 0.2785, 0.0163, 0.3915], ["H", "2i", 0.2982, 0.4372, 0.4093], ["Te", "2i", 0.4128, 0.2624, 0.9699]], "relaxed_in": "r²SCAN+rVV10", "before_relaxation": {"source": "a calculated one from the Alexandria database", "space_group": "P1", "cell": {"a": 4.798, "b": 5.781, "c": 6.895, "alpha": 90.64, "beta": 91.16, "gamma": 90.11}, "sites": [["Si", "1a", 0, 0, 0], ["Si", "1a", 0.4052, 0.49, 0.3988], ["H", "1a", 0.1237, 0.5978, 0.4056], ["H", "1a", 0.292, 0.0866, 0.9914], ["H", "1a", 0.3832, 0.2437, 0.3335], ["H", "1a", 0.585, 0.6228, 0.2648], ["H", "1a", 0.8332, 0.1562, 0.1268], ["H", "1a", 0.9955, 0.7592, 0.0755], ["Te", "1a", 0.6275, 0.4902, 0.7327], ["Te", "1a", 0.7795, 0.9893, 0.6653]]}}, "values": {"formation_energy_eV_per_atom": 0.016, "energy_above_hull_meV_per_atom": 51, "cohesive_energy_eV_per_atom": 2.85, "band_gap_eV": 0.33, "gap_is_direct": false, "least_direct_gap_eV": 0.36, "density_g_per_cm3": 2.87, "volume_Å3_per_atom": 18.38, "magnetic_order": "none", "formation_energy_with_spin_orbit_eV_per_atom": 0.019, "band_gap_with_spin_orbit_eV": 0.33, "least_direct_gap_with_spin_orbit_eV": 0.36, "dimensions_of_bonding": 1, "is_polar": false, "nearest_neighbours_Å": {"Si–H": 1.48, "Si–Te": 2.51}, "neighbours": {"Si": "3 H at 1.48 Å and 1 Te at 2.51 Å [SiH₃Te tetrahedron]", "H1": "1 Si at 1.48 Å", "H2": "1 Si at 1.48 Å", "H3": "1 Si at 1.48 Å", "Te": "1 Si at 2.51 Å and 2 Te at 2.92 and 3.13 Å"}, "lowest_mixture_of_other_formulas": [{"formula": "H2", "space_group": "I4/mmm", "share_of_atoms": 0.6, "formation_energy_eV_per_atom": -0.004, "structure_is_from": "the Materials Project"}, {"formula": "Si2Te3", "space_group": "P1", "share_of_atoms": 0.333, "formation_energy_eV_per_atom": -0.097, "structure_is_from": "our own calculations"}, {"formula": "Si", "share_of_atoms": 0.067}], "energy_above_that_mixture_meV_per_atom": 51, "lower_form_from_a_second_start": {"space_group": "P-1", "cell": {"a": 4.56, "b": 5.903, "c": 6.683, "alpha": 89.38, "beta": 82.53, "gamma": 88.43}, "sites": [["Si", "2i", 0.241, 0.2432, 0.31], ["H", "2i", 0.0237, 0.7438, 0.5349], ["H", "2i", 0.4004, 0.0231, 0.326], ["H", "2i", 0.4339, 0.4365, 0.333], ["Te", "2i", 0.0776, 0.2628, 0.9664]]}}, "notes_on_the_results": {"notes": ["With a gap as narrow as this crystal's, r²SCAN+rVV10 can put the wrong valley lowest, as it does in Ge.", "The crystal's relaxation began in space group P1 with 10 atoms in the primitive cell, and ended within 0.03 Å of the higher symmetry of space group P-1.", "The strongest bonds, judged by their lengths, form chains, and the shortest contact between those is H–H at 2.44 Å.", "Started from a learned potential's guess instead, DFT relaxes the crystal into another form, with space group P-1 and 17.83 Å³ per atom, which is 4 meV per atom lower.", "Neighbours in that form: Si has 3 H (2 at 1.48 and 1 at 1.49 Å) and 1 Te at 2.50 Å [SiH₃Te tetrahedron]. H1 has 1 Si at 1.49 Å. H2 has 1 Si at 1.48 Å. H3 has 1 Si at 1.48 Å. Te has 1 Si at 2.50 Å and 1 Te at 2.89 Å (Si–Te–Te 89°).", "In that form the strongest bonds, judged by their lengths, form separate Si₂H₆Te₂ groups, and the shortest contact between those is H–H at 2.51 Å. Between atoms other than H it is Te–Te at 3.22 Å.", "The other values and the later notes are of the crystal, and not of that form.", "The formation energy is relative to diamond Si, H₂ molecules and trigonal Te.", "No moments survive from a start with parallel spins. The first, coarse run had moments, which died in the relaxation.", "The band gap is indirect, from a point near k = (−0.13, 0.5, 0.3) to a point near k = (0.18, 0.5, 0.37). The least direct gap lies at a point near k = (−0.12, 0.5, 0.42). Here k is in the reciprocal axes of the conventional cell.", "Spin–orbit coupling changes the gap by at most a third, and on average narrows the direct gaps by under a third of the least one, so the bands are taken not to be inverted by it.", "In r²SCAN+rVV10, a gap as narrow as this crystal's is often half the real one, or less."]}, "run_times": {"relaxation_and_ground_state": ["The learned potential PET-MAD, first guess at the structure, which DFT may not use (10 atoms): 16 s on 4 vCPUs (AMD EPYC).", "r²SCAN+rVV10 single point, 4 runs (10 atoms): from 10 s (72 k-points, light settings) to 29 s (48 k-points, spin-polarised) on 4 vCPUs (Intel Xeon), summing to 70 s.", "r²SCAN+rVV10 single point (10 atoms, 72 k-points, spin-polarised, light settings): 7 s on 16 vCPUs (Intel Xeon).", "r²SCAN+rVV10 relaxation, 7 runs (10 atoms): from 12 s (240 k-points, 5 steps) to 3.6 min (192 k-points, spin-polarised, 20 steps) on 16 vCPUs (Intel Xeon), summing to 8.2 min.", "r²SCAN+rVV10 single point with band energies, 4 runs (10 atoms, 126 k-points): from 10 s (bands at 75 k-points) to 17 s (bands at 364 k-points) on 16 vCPUs (Intel Xeon), summing to 55 s.", "r²SCAN+rVV10+SOC single point with band energies, 2 runs (10 atoms, 72 k-points): 8 s (bands at 16 k-points) and 56 s (with a search for the band edges over many further k-points) on 16 vCPUs (Intel Xeon).", "Together these used 2.8 vCPU-hours."]}}